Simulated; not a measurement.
{"formula": "K2Ru(SO4)2·6H2O", "space_group": "P2_1/c", "property": "vacancy", "of": {"defect": "O vacancy", "site": ["O", "4e", 0.3173, 0.5688, 0.508], "charge": 0}, "method": {"name": "r²SCAN supercell, relaxed in a fixed cell", "program": "dft", "known_error": "In 25 pure metals the vacancy's energy was 0.3 eV from the measured one on average and up to 1.1 eV off, and O's in twelve oxides 0.8 eV and up to 1.9; no alloy or metallic compound was checked, and of magnetic compounds only two oxides, whose O vacancies were 0.3 and 0.9 eV too high."}, "notes": ["It is in a supercell of 124 atoms that repeats every 9.4 Å.", "In the compound the chemical potential of O is at most its element's, and wherever it is lower, the vacancy costs less by as much.", "Only the neutral defect was calculated, though in a crystal with a gap a charged one may cost less.", "An element's sites are numbered in the order in which the structure lists them.", "The remaining notes are on the crystal's structure and ground state.", "The gap in r²SCAN is typically 20 to 30% too narrow, by our tests."], "values": {"formation_energy_with_its_atom_put_in_its_element_eV": 2.74, "the_same_with_no_atom_moved_eV": 6.62, "element_as": "O₂ molecules", "change_of_net_moment_muB": 0.0}, "structure": {"cell": {"a": 6.142, "b": 12.257, "c": 8.863, "beta": 104.89}, "sites": [["K", "4e", 0.3531, 0.155, 0.6422], ["Ru", "2a", 0, 0, 0], ["H", "4e", 0.0026, 0.1918, 0.8623], ["H", "4e", 0.0683, 0.6028, 0.7692], ["H", "4e", 0.0951, 0.1222, 0.2569], ["H", "4e", 0.3237, 0.0871, 0.2209], ["H", "4e", 0.3314, 0.6478, 0.5283], ["H", "4e", 0.3514, 0.559, 0.4067], ["S", "4e", 0.2714, 0.6318, 0.0843], ["O", "4e", 0.041, 0.1186, 0.832], ["O", "4e", 0.0486, 0.6705, 0.1004], ["O", "4e", 0.1706, 0.1136, 0.1728], ["O", "4e", 0.2441, 0.57, 0.9375], ["O", "4e", 0.3173, 0.5688, 0.508], ["O", "4e", 0.379, 0.5599, 0.2173], ["O", "4e", 0.4217, 0.727, 0.085]], "relaxed_in": "r²SCAN", "starting_structure": "a calculated one from the Materials Project"}, "ground_state": {"method": "r²SCAN", "program": "dft", "energy_above_hull_meV_per_atom": 27, "magnetic_order": "none"}, "notes_on_the_results": {"notes": ["Of the sites that DFT relaxed, the cheapest is O5.", "Relaxing moves the nearest atoms: 2 H by 0.33 to 0.46 Å inwards. That counts only the distance from the site, and the whole move is up to 1.00 Å. The distances that shorten by 0.4 Å or more, to under 3.6 Å, are 2 H–Ru from 2.65 to 1.65 Å, 1 H–H from 1.56 to 0.90 Å, 1 H–O from 3.17 to 2.50 Å, 1 H–O from 3.55 to 2.55 Å, 2 H–O from 3.65 to 3.03 Å, 2 H–O from 3.86 to 3.03 Å and 8 more, which may include new bonds.", "The crystal's gap in r²SCAN is 2.70 eV, and the vacancy leaves 4.0 empty states in it, about 2.3 eV above the valence band. Its filled levels lie in the valence band or near it, so any electrons that it frees lie that low, which doesn't rule out a deep donor.", "A learned potential (PET-OMat) gave DFT its first guesses, and found no other low minimum by pushing the atoms around this vacancy. From the undistorted crystal, DFT reached the same energy. Also relaxed: O3, 0.12 eV higher (its largest move is H's 0.93 Å and its shortest new contact is H–H at 0.93 Å); O1, 0.14 eV higher (its largest move is H's 1.32 Å and its shortest new contact is H–H at 0.92 Å); O4, 0.32 eV higher (its largest move is S's 0.25 Å); O6, 0.34 eV higher; O7 from the undistorted crystal, 0.37 eV higher; O7 from its first guess, 0.44 eV higher; O2 from its first guess, 0.48 eV higher; O2 from the undistorted crystal, 0.55 eV higher."]}, "run_times": {"this_property": ["The learned potential PET-OMat, relaxations of a supercell with a vacancy (123 atoms, 7 defect positions): 11 min on 16 vCPUs (Intel Xeon).", "r²SCAN relaxation in a fixed cell, 18 runs (6 k-points): from 37 s (123 atoms, 9 steps) to 95 s (123 atoms, 15 steps) on 16 vCPUs, summing to 17 min.", "r²SCAN single point, 46 runs: from 8 s (62 atoms, 12 k-points) to 55 s (123 atoms, 6 k-points, spin-polarised) on 16 vCPUs, summing to 24 min.", "Together these used 14 vCPU-hours.", "Its runs, timed or not, include those on the perfect crystal, but not any shared ones behind its element's energy."]}}